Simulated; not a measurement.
{"formula": "LaSb3Te6", "space_group": "P2_1/m", "property": "refractive index and optical absorption", "method": {"name": "r²SCAN+rVV10 by independent particles, moved to HSE06's gap, without excitons, local fields, phonons or spin–orbit coupling", "program": "dft", "known_error": "In our tests on 54 crystals with direct gaps over 1.2 eV, it missed the refractive index measured below the gap by 3% on average, while Abbe numbers were about a quarter too high, and absorption near the edge was often only half the measured."}, "notes": ["Local fields would lower the index and the absorption most for light polarised perpendicular to its layers. In our tests on four layered semiconductors, that index less the one within the layers was 0.2 to 0.6 too high, so a large birefringence may be half the real one, and a small one many times too small or of the wrong sign. If p, d or f levels of Sb and Te form a band edge, spin–orbit coupling mixes them, which can brighten a weak or forbidden transition, though not one that parity forbids, and can shrink the spread between polarisations. r²SCAN+rVV10 misplaces the f levels of La, so the transitions from or to them are unreliable.", "Coordinates of k are in the reciprocal axes of the conventional cell.", "The remaining notes are on the crystal's structure and ground state.", "Without spin–orbit coupling, a narrow gap in r²SCAN+rVV10 of a compound of Sb, Te, Hg or Tl can be too wide as well as too narrow.", "With spin–orbit coupling a gap in r²SCAN+rVV10 is usually too narrow, so it needn't be nearer the real one than the gap without."], "caution": "Some of these results are doubtful; see the notes after them.", "values": {"refractive_index_at_long_wavelengths": 4.17, "electronic_permittivity": 17.4, "refractive_index_at_589_nm": 4.99, "refractive_index_at_589_nm_by_polarisation": {"along b": 4.89, "nearly perpendicular to the bc plane": 4.88, "at 8° from c": 5.21}, "birefringence_at_long_wavelengths": 0.143, "birefringence_at_589_nm": 0.328, "abbe_number": null, "onset_of_direct_absorption_at_1_per_μm_eV": 1.06, "onset_above_band_gap_eV": 0.22, "onset_of_direct_absorption_at_10_per_μm_eV": 1.45, "direct_absorption_at_589_nm_per_μm": 40, "efficiency_of_an_ideal_solar_cell_0.5_μm_thick_by_direct_absorption_percent": 23.6}, "structure": {"cell": {"a": 13.04, "b": 4.298, "c": 13.028, "beta": 109.71}, "sites": [["La", "2e", 0.1941, 0.25, 0.0425], ["Sb", "2e", 0.3466, 0.25, 0.4537], ["Sb", "2e", 0.6073, 0.25, 0.1432], ["Sb", "2e", 0.9508, 0.25, 0.6917], ["Te", "2e", 0.1286, 0.25, 0.476], ["Te", "2e", 0.2346, 0.25, 0.798], ["Te", "2e", 0.5659, 0.25, 0.3867], ["Te", "2e", 0.6013, 0.25, 0.9208], ["Te", "2e", 0.756, 0.25, 0.7456], ["Te", "2e", 0.9743, 0.25, 0.1141]], "relaxed_in": "r²SCAN+rVV10", "starting_structure": "a guess, made by putting other elements into a known structure and scaling its cell"}, "ground_state": {"method": "r²SCAN+rVV10", "program": "dft", "energy_above_hull_meV_per_atom": 33, "magnetic_order": "none"}, "notes_on_the_results": {"notes": ["Every transition is moved up by 0.21 eV, which makes the least direct gap 0.90 eV, as in HSE06. The band gap in HSE06 is 0.83 eV, and without phonons nothing is absorbed between the two.", "The transition across r²SCAN+rVV10's least direct gap, at a point near k = (0, 0, 0.44), is weak: its Kane energy 2|p|²/m is 0.03 eV, as a mean over polarisations. The first transition at that point whose mean Kane energy is 1 eV or more lies 0.46 eV higher.", "Some polarisation reaches 1 per μm at 0.98 eV, and at 1.15 eV all of them do, a spread of 0.17 eV. The first polarisation lies nearly perpendicular to the bc plane and the last along b, 90° apart.", "Up to 8 eV, the mean ε₂, smoothed by 0.1 eV, has a peak of 25 at 3.0 eV.", "Light of 589 nm lies above the direct gap, so the index there is the real part of a complex one, which we haven't tested and which can change fast with the wavelength. The mean index doesn't rise from 656 nm to 486, where it is 5.08 and 4.48, so it has no Abbe number.", "Sunlight (AM1.5G) offers 52.7 mA/cm² above the band gap of 0.83 eV, of which a film 500 nm thick on a mirror, with no reflection at its front, absorbs 47.0 by direct transitions. With only the radiative loss of a perfect absorber with that gap, a film's efficiency would be 23.6%.", "Spin–orbit coupling, which is left out, narrows the least direct gap by 0.14 eV, and may move the onsets by as much.", "The onsets share the error of HSE06's gap. In our tests on 27 semiconductors to which it gave under 1 eV, HSE06 missed the measured gap by 0.2 eV on average.", "The remaining notes are on the crystal's structure and ground state.", "The ground state's band edges weren't searched for again with spin–orbit coupling, so its gap with that may be too wide."]}, "run_times": {"this_property": ["HSE06 single point with band energies (20 atoms, 18 k-points, bands at 6 k-points): 39 s on 32 vCPUs (AMD EPYC).", "r²SCAN+rVV10 single point with independent-particle optics (20 atoms, 48 k-points, 293 bands, k·p interpolation between the k-points): 64 s on 16 vCPUs (AMD EPYC).", "r²SCAN+rVV10 single point with independent-particle optics (20 atoms, 48 k-points, 1 k-point for the optics, 58 empty bands): 38 s on 16 vCPUs (AMD EPYC).", "Together these used 48 vCPU-minutes."]}}